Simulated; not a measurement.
{"formula": "BaAl2Si2", "space_group": "Cmcm", "property": "Seebeck coefficient against doping and temperature", "of": {"carriers": "holes"}, "method": {"name": "Boltzmann equation at a constant relaxation time, on r²SCAN's bands with spin–orbit coupling", "program": "The DFT code and BoltzTraP2 26.3.1", "known_error": "In our tests on six undoped semimetals at 300 K, it had the wrong sign in four, and missed the measured coefficients by 9 to 177 μV/K. In later tests with the DFT code on ScAs and WSi₂, whose bands overlap by over 1 eV, it had the right signs, and missed their small coefficients by up to 7 μV/K. Our only test on a doped crystal whose bands overlap by over 0.1 eV in r²SCAN was Cu₃SbSe₄, which is really a semiconductor, and there it missed measured coefficients by up to 340 μV/K. Our checks add no k-points between the lines that a note describes, so a value can occasionally be off by several times what they show, above all where many bands cross near an edge, as in a supercell."}, "notes": ["Each mass is that of one parabolic band with as many holes and the same conductivity or Seebeck coefficient. Those are of the holes alone, and count the undoped crystal's own among them.", "The values without an axis are for grains of all orientations side by side.", "While one sign of carrier conducts, the coefficient depends on how the relaxation time changes with energy, and not on its length. The second set of values has scattering in proportion to the density of states, which in doped crystals missed measurements by more, nearly always falling short, and sometimes had the wrong sign. Among undoped semimetals it had the measured sign in CoSi, NbP, NbAs, TaAs and ScAs, but on r²SCAN's bands not in Fe₂VAl.", "Doping only moves the Fermi level in the static crystal's bands, which is crude at 10²¹ per cm³. Phonon drag and polarons are left out, and whether the crystal can be so doped or so heated isn't calculated.", "The remaining notes are on the crystal's structure and ground state.", "A real form can lie above another if it is made at high pressure or temperature. DFT can also misrank two forms, as r²SCAN puts rutile above anatase, and hcp Co above bcc."], "caution": "Some of these results are doubtful; see the notes after them.", "values": {"net_doping_per_cm3": [1e+18, 1e+19, 1e+20, 1e+21], "seebeck_coefficient_microvolt_per_K": {"300 K": [-6, -6, -5, 5], "600 K": [-5, -5, -5, 9], "900 K": [-4, -4, -2, 12]}, "seebeck_coefficient_with_scattering_by_density_of_states_microvolt_per_K": {"300 K": [10, 10, 11, 0], "600 K": [6, 6, 8, 1], "900 K": [5, 6, 6, 5]}, "seebeck_coefficient_by_axis_microvolt_per_K": {"a": {"300 K": [-22, -22, -20, 0], "600 K": [-31, -31, -30, -4], "900 K": [-36, -36, -35, -8]}, "b": {"300 K": [8, 8, 7, 7], "600 K": [17, 17, 16, 15], "900 K": [27, 27, 27, 23]}, "c": {"300 K": [2, 2, 2, 8], "600 K": [7, 7, 8, 16], "900 K": [11, 11, 12, 26]}}, "conductivity_over_relaxation_time_1e18_per_ohm_m_s": {"300 K": [100, 100, 99, 100], "600 K": [100, 100, 100, 100], "900 K": [100, 100, 100, 110]}, "conductivity_over_relaxation_time_by_axis_1e18_per_ohm_m_s": {"a": {"300 K": [120, 120, 120, 100], "600 K": [130, 130, 120, 100], "900 K": [130, 130, 130, 110]}, "b": {"300 K": [110, 110, 120, 130], "600 K": [110, 110, 110, 130], "900 K": [110, 110, 110, 130]}, "c": {"300 K": [61, 61, 61, 69], "600 K": [61, 61, 62, 70], "900 K": [63, 63, 63, 71]}}, "undoped_seebeck_coefficient_microvolt_per_K": {"300 K": -6, "600 K": -5, "900 K": -4}, "undoped_seebeck_coefficient_with_scattering_by_density_of_states_microvolt_per_K": {"300 K": 10, "600 K": 6, "900 K": 5}, "undoped_seebeck_coefficient_by_axis_microvolt_per_K": {"a": {"300 K": -22, "600 K": -31, "900 K": -37}, "b": {"300 K": 8, "600 K": 17, "900 K": 27}, "c": {"300 K": 2, "600 K": 7, "900 K": 11}}, "undoped_conductivity_over_relaxation_time_1e18_per_ohm_m_s": {"300 K": 100, "600 K": 100, "900 K": 100}, "undoped_conductivity_over_relaxation_time_by_axis_1e18_per_ohm_m_s": {"a": {"300 K": 120, "600 K": 130, "900 K": 130}, "b": {"300 K": 110, "600 K": 110, "900 K": 110}, "c": {"300 K": 61, "600 K": 61, "900 K": 63}}, "undoped_carriers_of_each_sign_per_cm3": {"300 K": 5.7e+20, "600 K": 6.1e+20, "900 K": 6.6e+20}, "fermi_level_below_the_valence_band_top_eV": {"300 K": [0.57, 0.58, 0.59, 0.75], "600 K": [0.58, 0.58, 0.59, 0.75], "900 K": [0.58, 0.58, 0.6, 0.74]}, "conductivity_mass_in_electron_masses": {"300 K": [0.32, 0.32, 0.34, 0.42], "600 K": [0.33, 0.33, 0.34, 0.43], "900 K": [0.35, 0.35, 0.36, 0.44]}, "seebeck_mass_in_electron_masses": {"300 K": [0.46, 0.46, 0.49, 0.66], "600 K": [0.53, 0.53, 0.54, 0.66], "900 K": [0.55, 0.56, 0.57, 0.66]}, "highest_power_factor_over_relaxation_time_1e10_W_per_m_K2_s": {"300 K": 0.26, "600 K": 0.84, "900 K": 1.6}, "doping_at_that_power_factor_per_cm3": {"300 K": 1e+21, "600 K": 1e+21, "900 K": 1e+21}, "seebeck_coefficient_at_that_power_factor_microvolt_per_K": {"300 K": 5, "600 K": 9, "900 K": 12}, "overlap_of_these_bands_eV": 1.03}, "structure": {"cell": {"a": 4.323, "b": 10.796, "c": 10.269}, "sites": [["Ba", "4c", 0, 0.0854, 0.25], ["Al", "8f", 0, 0.3783, 0.0338], ["Si", "8f", 0, 0.2005, 0.6331]], "relaxed_in": "r²SCAN", "starting_structure": "a calculated one from the Materials Project"}, "ground_state": {"method": "r²SCAN", "program": "dft", "energy_above_hull_meV_per_atom": 64, "magnetic_order": "none"}, "notes_on_the_results": {"notes": ["The undoped crystal's own electrons and holes change the coefficient by 10 μV/K or more up to 10²¹ per cm³ at 300 K, up to 10²¹ at 600 K and up to 10²¹ at 900 K, and the second set's often at heavier doping and lower temperature too. Those values, of which some even have their sign reversed, hang on the overlap, and on giving electrons and holes the same relaxation time. r²SCAN can close a real gap.", "The bands have an overlap of 1.03 eV, against an overlap of 0.85 eV without spin–orbit coupling. A narrow gap or an overlap can change much with the method, and these results with it.", "Within 0.3 eV of their top, the valence bands have maxima at a point near k = (0.17, 0.96, 0) (2 valleys). Here k is in the reciprocal axes of the conventional cell. Valleys with a barrier of under 15 meV between them count as one. Where two bands cross, the interpolation can make the crossing look like a valley.", "The sums count the calculated bands' states within 1.2 eV of the band edges, with BoltzTraP2's limit on the Fermi function's argument (fd._FD_XMAX) set to 60. For the second set, our script finds the mean squared velocity at each energy in bins of 0.005 meV, on up to eight randomly shifted k-meshes.", "BoltzTraP2 interpolated the bands from 2,403 k-points that symmetry leaves distinct, and misses further points in and around the overlap by about 2 meV. The crystal's lattice planes lie up to 10.3 Å apart, so each k-point near a band edge was put on a line of 12 across the zone, at right angles to those planes. As a check, the sums were repeated with lines of half as many, and with a Fourier series that is smoother from one line to the next, and on a coarser mesh of the interpolated bands, each time with other random shifts. That changes the given tables of Seebeck coefficients and conductivities by 3% or less, with a coefficient's size taken as at least 86 μV/K and at most 500.", "If the real crystal has a gap, even HSE06 may leave it too narrow or closed, since the structure was relaxed without one, which can move the bonds that set it.", "The undoped values hang on the overlap, and the coefficient above all on the assumption that electrons and holes have the same relaxation time. At 300, 600 and 900 K the two sets disagree even in its sign, so the bands alone don't settle it.", "The highest power factor is sought among the dopings of 10¹⁷ to 10²¹ per cm³ that give the coefficient the carriers' own sign, and leave the Fermi level within 0.5 eV of the overlap. At 300, 600 and 900 K it is still rising at one of those limits. At 300, 600 and 900 K its coefficient is under 100 μV/K in size, so the carriers' own conduction of heat would leave a poor thermoelectric.", "The remaining notes are on the crystal's structure and ground state.", "The crystal lies 64 meV per atom above another structure of this formula, a measured one (COD 4308097) in space group Pnma."]}, "run_times": {"this_property": ["r²SCAN+SOC single point with band energies, 4 runs (10 atoms, 240 k-points): from 17 s (bands at 40 k-points) to 38 s (bands at 254 k-points) on 16 vCPUs (AMD EPYC), summing to 2.0 min.", "r²SCAN+SOC single point with band energies, 7 runs (10 atoms, 240 k-points, bands at 235 k-points): 38 s to 2.3 min each on 16 vCPUs (Intel Xeon), summing to 9.3 min.", "BoltzTraP2, band interpolation and Boltzmann transport, 4 runs (10 atoms, 13 bands): from 51 s to 2.3 min (both of those: 2,403 irreducible k-points) on 4 vCPUs (AMD EPYC), summing to 6.0 min.", "BoltzTraP2, band interpolation and search for valleys (10 atoms, 13 bands, 764 irreducible k-points): 16 s on 4 vCPUs (Intel Xeon).", "Together these used 3.4 vCPU-hours."]}}